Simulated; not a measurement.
{"material": "amorphous Ga₆₀Sn₄₀ oxide", "nominal_atomic_percent": {"Ga": 22.22, "O": 62.96, "Sn": 14.81}, "how_its_cells_were_made": "The learned potential PET-MAD-S 1.6 cooled 6 melts of about 99 atoms (starting temperature 3300 to 3900 K) at 73 to 85 K/ps, with its pressure corrected to DFT's, to 45% of their starting temperature, and then to 300 K in a few ps. VASP, in r²SCAN+rVV10 without spin, then relaxed each glass's atoms and volume at 0 K. Springs kept the hot anions from pairing. So fast a quench leaves more disorder than a real glass has, and the composition may really crystallise or unmix.", "cells": 6, "density": {"method": "The volume that VASP's r²SCAN+rVV10 gave after the learned potential's quench.", "known_error": "It was 4% from the measured density (root mean square) in 45 oxide glasses and dense films.", "g_per_cm3": 5.92}, "thermal_conductivity": {"method": "Calculated by the harmonic theory of Allen and Feldman, in r²SCAN+rVV10 without spin, by our plane-wave PAW DFT code. That relaxed each cell's atoms again at its volume, to 0.003 eV/Å, and found its force constants by perturbation theory, at 500 eV and Γ. They were interpolated to 4×4×4 wavevectors, with the long-ranged forces of the Born charges. A mode's diffusivity sums its couplings to the others by the heat flux, and we gave that sum's delta function a Gaussian's standard deviation of 1.1 to 1.2 meV, which is four spacings of the lower half of the modes. The modes have Bose–Einstein statistics, and the structure is frozen at every temperature. Anharmonicity, the long free paths of sound waves, any electrons' heat and a film's interfaces are left out.", "known_error": "It usually reads low, and it failed its check on films. For about 55 bulk oxide glasses at room temperature, it gave a median 0.8 of the measured value, and 0.65 to 1.1 for eight in ten. About a quarter of those were measured as diffusivities, which we multiplied by our own heat capacities. For 19 oxide and nitride films the median was 0.8 too, but that range was 0.5 to 1.6, and it predicted the changes between one laboratory's films no better than assuming none. In–Zn and In–Ga–Zn oxides read 0.45 to 0.75, and no oxide of Hf or Zr could be checked. Other temperatures are nearly unchecked, and the cold values can be much lower still, as Si₃N₄'s was at 100 K.", "numerical_tests": "In tests on three to fourteen oxide cells each, other k-points, a higher cutoff or HSE06 moved the value at 300 K by under 2%. Twice the atoms moved Al₂O₃'s by 2%, and SiO₂'s by −1 ± 8%. VASP's force constants, with our own sum, agreed within 3% in two cells.", "at_300_k_w_per_m_k": 0.851, "its_standard_error_over_the_cells": 0.01, "by_cell_at_300_k_w_per_m_k": {"1": 0.846, "2": 0.887, "3": 0.828, "4": 0.817, "5": 0.864, "6": 0.866}, "thermal_diffusivity_at_300_k_mm2_per_s": 0.334, "by_temperature_w_per_m_k": {"100 K": 0.455, "150 K": 0.614, "200 K": 0.722, "250 K": 0.798, "300 K": 0.851, "400 K": 0.918, "500 K": 0.954, "600 K": 0.976}}, "minimum_thermal_conductivity": {"method": "Cahill and Pohl's formula, for comparison, with the speeds of sound from Voigt's averages of VASP's r²SCAN+rVV10 elastic constants. For those a learned potential proposed how the ions follow a strain.", "known_error": "For about 75 oxides and nitrides, the value at 300 K was a median 1.0 times the measured one, and 0.7 to 1.6 for eight in ten. Such cells' Young's moduli average about a fifth under the measured ones, so the speeds are probably a tenth low.", "longitudinal_and_transverse_speeds_km_per_s": [5.46, 2.81], "at_300_k_w_per_m_k": 1.0, "at_high_temperature_w_per_m_k": 1.2}, "thermodynamics": {"method": "Our harmonic sums over the same r²SCAN+rVV10 modes of our DFT code, at constant volume.", "known_error": "They weren't checked against measurements. They leave out anharmonicity, expansion, the glass transition and the configurational entropy.", "heat_capacity_j_per_g_k": {"100 K": 0.176, "150 K": 0.266, "200 K": 0.336, "250 K": 0.39, "300 K": 0.43, "400 K": 0.482, "500 K": 0.512, "600 K": 0.53}, "vibrational_entropy_at_300_k_j_per_k_and_mole_of_atoms": 19.2, "zero_point_energy_mev_per_atom": 70.4}, "vibrations": {"method": "Our sums over the same harmonic r²SCAN+rVV10 modes and Allen–Feldman diffusivities of our DFT code, with the cells pooled. A participation ratio is 1 where all atoms share a mode's energy equally.", "known_error": "They weren't checked against measurements. In four cells of various glasses, VASP's wavenumbers agreed within about 5 cm⁻¹ (root mean square). So small a cell describes the lowest band poorly, and overstates a localised mode's participation ratio.", "columns": ["per cent of the modes", "their mean diffusivity in mm²/s", "per cent of the conductivity at 300 K", "their mean participation ratio at Γ", "per cent of the infrared intensity at Γ, by the Born charges of every cell"], "by_wavenumber_per_cm": {"0 to 50": [1.2, 1.118, 5.2, 0.19, 0.1], "50 to 100": [6.3, 0.56, 14.1, 0.29, 0.9], "100 to 150": [9.7, 0.448, 17.0, 0.33, 1.8], "150 to 200": [9.7, 0.409, 15.0, 0.39, 3.3], "200 to 250": [9.5, 0.356, 12.3, 0.41, 6.2], "250 to 300": [8.7, 0.31, 9.4, 0.41, 7.4], "300 to 350": [6.8, 0.233, 5.3, 0.38, 7.1], "350 to 400": [5.3, 0.187, 3.1, 0.29, 7.4], "400 to 450": [5.4, 0.205, 3.2, 0.26, 9.3], "450 to 500": [5.5, 0.229, 3.3, 0.25, 12.8], "500 to 550": [5.9, 0.228, 3.3, 0.24, 12.0], "550 to 600": [5.3, 0.235, 2.8, 0.25, 9.8], "600 to 650": [5.5, 0.229, 2.5, 0.23, 8.5], "650 to 700": [4.9, 0.213, 1.9, 0.2, 5.3], "700 to 750": [4.1, 0.154, 1.0, 0.15, 3.5], "750 to 800": [3.6, 0.091, 0.5, 0.08, 2.7], "800 to 850": [1.9, 0.054, 0.1, 0.05, 1.4], "850 to 900": [0.5, 0.017, 0.0, 0.02, 0.5]}}, "dielectric_response": {"method": "Perturbation theory in r²SCAN+rVV10 by our DFT code, on a shifted 2×2×2 mesh, with the ions' part from the harmonic modes at Γ. One soft mode can dominate that part in a cell, so these are medians over every cell.", "known_error": "These weren't themselves checked against measurements. In 356 oxide cells both constants were a median 2% above those of a method in VASP, whose static constant erred by about 25% against measured oxides. That one was 1.6 to 1.8 times too high for five of nine films with much La or Zr, and only 0.4 to 0.6 of the four highest measured constants, those of Nb₂O₅, SrTa₂O₆, LaLuO₃ and a bismuth borate.", "electronic_dielectric_constant": 3.95, "static_dielectric_constant": 13.6, "mean_born_charges_e": {"Ga": 3.05, "O": -2.03, "Sn": 4.05}}, "run_times": ["r²SCAN+rVV10 relaxation, perturbation theory with a field and Allen–Feldman sums in our DFT code, 6 runs (97 to 100 atoms): 393 to 656 s each on 16 vCPUs (AMD EPYC)."]}